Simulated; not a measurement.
{"material": "amorphous SiO₂/largely crystalline HfO₂ with an oxide layer of 75% Pa and 25% B", "family": "dipole layers between amorphous silica and largely crystalline hafnia", "design": {"dopant": "B", "codopant": "Pa", "share": 75}, "added_cations_1e14_per_cm2": {"B": 1.81, "Pa": 5.44}, "method": "Learned potentials made this structure. NEP89 quenched the two films, and PET-MAD relaxed them, and then, with every mass set to 25 u, melted the middle of the stack at 5000 K, held it at 3200 K for 4.5 ps, cooled it to 1400 K in 9 ps and then to 100 K, and relaxed it. r²SCAN at 500 eV (PAW, Γ point, dipole correction) then relaxed it for up to 12 steps, towards 0.12 eV/Å. Atoms tagged 0 stayed where the potentials put them, and those tagged 2 moved as one body. The undoped stacks' and crystalline oxides' values were calculated beforehand in the DFT code, with the same PAW files. A threshold shift is the vacuum step of a blank, which is the same stack with a layer of HfO₂, less this stack's.", "check_against_measurements": "This method missed its check: for six elements, differences between mean shifts were 0.32 V off, where 0.25 was allowed and predicting no change gives 0.44. That supports a large change's direction, and not its size. The other quantities are unchecked. No measured shift was compared for B. No measured shift was compared for Pa.", "limits": "There is no silicon channel, gate metal or fixed charge, and the layer was put at the interface by hand. The potentials have no explicit long-range electrostatics. PET-MAD's energies favour large dipoles more than r²SCAN's do, so it probably exaggerates differences between layers. The slab's free faces can set its gap. The melt's height is fixed by an assumed volume for each oxide, which the added thickness mostly repeats.", "note": "This is one small glass. Its step scatters from glass to glass by 0.6 to 1.2 V, depending on the layer, so only the mean of many is a prediction. A state's shares are as the DFT code divides it among the atoms, and another division would give other shares.", "zero_of_the_shifts": "The blank only adds HfO₂ to HfO₂, which should shift nothing, yet its vacuum step lies 0.26 ± 0.05 V from that of the stack with no layer, for an unknown cause. So the zero of these shifts is unsure by about that much, and those from the blank were mostly more negative than the measured ones. This layer's mean shift is negative from the blank and positive from the stack with no layer, so the calculation doesn't show which way it moves a threshold.", "threshold_shift_of_all_cells_V": {"mean": -0.244, "standard_error": 0.064, "cells": 126, "mean_from_the_stack_with_no_layer": 0.022}, "r2SCAN": {"vacuum_step_hafnia_less_silica_eV": -1.822, "slab_gap_eV": 2.963, "highest_filled_state_shares": {"Si": 0.02, "O": 0.89, "Hf": 0.01, "Pa": 0.08, "B": 0.0}, "lowest_empty_state_shares": {"Si": 0.0, "O": 0.12, "Hf": 0.01, "Pa": 0.87, "B": 0.0}, "threshold_shift_V": 1.201, "largest_force_left_eV_per_angstrom": 0.247, "dopants": {"B": {"effective_coordination_number": 2.96, "oxygen_bond_angstrom": 1.363, "share_of_its_oxygens_on_Si": 0.17, "share_of_its_oxygens_on_Hf": 0.83}, "Pa": {"effective_coordination_number": 5.32, "oxygen_bond_angstrom": 2.165, "share_of_its_oxygens_on_Si": 0.38, "share_of_its_oxygens_on_Hf": 0.55}}, "Si_O_Si_bridges": 40, "oxygens_on_one_Si": 16, "O_O_bonds": 0}, "structure_from_the_learned_potentials": {"cell_angstrom": [10.5, 10.5, 30.0], "elements": "Si O O Si Si O O O O Si O O O Si O Si O Si O O O O Si O Si Si Si Si O O Si O O O Si Si Si Si O O O O Si O O O Si O O O O O O O O Si O O O O O O O O O Si O Si O Si O Si O O O Hf O O Hf O Hf Hf Hf O O Hf Hf O Hf O O O Hf O Hf O O O O O Hf Hf O O Hf O Hf O O O O O O Hf Hf O O Hf O O O O O Hf O Hf O O O Hf O Hf O O O Hf Hf O O Hf O O O O Pa O O O O O O O O Pa O B Pa Pa O Pa O O Pa O O O O B O O", "tags": "01111010111010101101110001110011001101001000010100111111110111100010000121221121212121122221121111212221221111211112212212112222221221121211212111111111111111111111111111", "positions_angstrom": [[6.169, 8.598, 8.644], [0.061, 1.24, 12.14], [9.944, 3.146, 9.984], [9.069, 0.741, 11.744], [7.003, 6.43, 11.947], [3.147, 6.063, 6.885], [1.896, 7.522, 11.512], [7.966, 6.501, 6.141], [5.238, 8.251, 9.908], [7.725, 9.004, 13.041], [7.35, 4.933, 12.312], [3.481, 0.656, 8.304], [3.97, 9.164, 12.154], [1.668, 5.991, 7.575], [5.464, 6.879, 12.03], [1.436, 3.488, 6.276], [2.583, 6.943, 14.031], [1.444, 1.929, 12.563], [7.749, 8.847, 8.835], [5.849, 0.461, 17.086], [4.998, 1.145, 10.324], [8.978, 9.729, 12.334], [9.06, 3.06, 6.621], [9.16, 4.525, 7.266], [2.323, 1.757, 8.492], [0.078, 4.019, 11.22], [1.536, 7.769, 13.094], [0.932, 6.969, 10.356], [2.502, 4.258, 5.262], [5.231, 5.897, 5.485], [8.72, 7.75, 9.597], [9.728, 4.139, 12.587], [0.892, 1.212, 9.014], [1.892, 6.64, 9.054], [5.203, 8.417, 11.512], [7.541, 5.559, 16.433], [6.396, 6.218, 6.628], [4.898, 4.841, 15.749], [6.425, 4.864, 7.566], [9.197, 1.808, 7.655], [7.415, 9.571, 14.499], [5.918, 7.503, 7.484], [6.14, 3.351, 6.989], [2.119, 2.193, 6.94], [5.834, 2.175, 8.058], [3.0, 2.745, 9.627], [3.899, 4.96, 5.912], [1.703, 9.323, 13.573], [10.445, 3.09, 5.681], [4.702, 3.563, 6.24], [7.22, 7.173, 16.372], [2.837, 1.305, 11.877], [0.279, 5.529, 10.698], [7.874, 7.323, 13.099], [6.513, 9.252, 12.006], [3.88, 2.189, 10.919], [1.46, 3.385, 11.832], [9.024, 0.72, 10.098], [7.493, 2.953, 6.106], [8.016, 5.091, 14.989], [7.74, 6.923, 10.585], [10.197, 8.077, 10.224], [5.043, 1.278, 14.041], [9.209, 6.753, 8.472], [0.376, 6.528, 6.654], [5.028, 0.92, 8.723], [7.858, 1.654, 12.317], [9.854, 1.72, 9.137], [5.696, 10.062, 8.223], [9.309, 6.097, 7.024], [1.32, 4.409, 7.635], [3.233, 7.424, 15.446], [7.322, 10.041, 22.92], [7.25, 10.456, 19.54], [2.069, 2.306, 24.685], [5.573, 3.677, 23.21], [0.15, 5.455, 15.281], [7.313, 2.438, 15.039], [3.824, 6.261, 24.313], [1.449, 4.791, 16.948], [2.072, 3.676, 23.212], [0.99, 1.312, 16.148], [9.072, 8.928, 23.213], [5.602, 8.622, 21.022], [5.575, 5.116, 24.736], [7.527, 1.779, 20.557], [0.222, 7.14, 20.593], [7.321, 7.516, 22.728], [0.324, 6.262, 24.313], [0.32, 7.514, 22.728], [9.072, 7.557, 24.686], [8.894, 5.914, 20.563], [0.462, 6.687, 17.137], [5.574, 10.366, 24.736], [9.336, 5.706, 13.684], [2.919, 0.521, 16.096], [0.303, 8.294, 18.854], [0.704, 0.132, 18.075], [2.07, 7.556, 24.688], [5.33, 4.53, 14.234], [2.072, 8.926, 23.214], [7.324, 6.262, 24.312], [3.817, 7.514, 22.729], [7.444, 3.176, 19.214], [0.323, 1.013, 24.31], [0.322, 10.04, 22.922], [0.378, 2.035, 20.694], [0.474, 5.739, 19.03], [1.93, 0.696, 20.575], [9.531, 7.735, 16.243], [0.319, 2.264, 22.726], [1.93, 6.053, 21.145], [3.69, 8.373, 18.843], [9.042, 4.363, 19.277], [7.248, 7.113, 20.733], [9.072, 10.366, 24.736], [3.816, 2.264, 22.727], [2.067, 4.116, 18.795], [0.324, 4.792, 22.923], [2.073, 10.365, 24.737], [8.726, 5.337, 17.536], [5.57, 2.307, 24.682], [1.897, 8.602, 20.961], [2.09, 9.623, 19.225], [2.075, 5.114, 24.738], [3.823, 1.013, 24.311], [9.07, 2.307, 24.682], [3.823, 4.791, 22.923], [5.57, 7.557, 24.684], [9.073, 3.678, 23.21], [9.122, 3.23, 21.155], [7.323, 1.014, 24.309], [3.822, 10.04, 22.923], [8.812, 1.126, 17.746], [2.117, 3.297, 20.967], [5.572, 8.928, 23.212], [3.688, 1.835, 20.614], [7.318, 2.266, 22.726], [5.599, 1.66, 20.952], [9.34, 10.008, 18.823], [9.074, 5.116, 24.736], [3.893, 0.393, 19.031], [7.324, 4.793, 22.92], [9.04, 8.469, 20.949], [6.376, 3.015, 13.212], [3.96, 3.582, 16.126], [3.986, 3.098, 19.129], [4.12, 8.759, 15.255], [4.178, 6.242, 15.982], [0.166, 3.092, 15.804], [1.762, 1.667, 14.126], [6.166, 4.783, 16.781], [8.051, 9.165, 17.357], [4.192, 1.858, 17.235], [9.917, 0.387, 15.374], [8.262, 8.01, 16.606], [3.53, 10.38, 13.907], [3.795, 6.676, 20.553], [2.031, 7.665, 16.536], [5.662, 9.324, 18.781], [4.74, 3.226, 11.769], [6.657, 7.516, 18.905], [7.936, 0.635, 15.91], [0.158, 3.176, 19.082], [2.119, 2.376, 17.638], [9.428, 0.693, 20.481], [0.042, 7.214, 13.268], [0.596, 4.339, 15.945], [3.367, 5.63, 18.865], [5.708, 5.82, 20.982]]}, "structure_after_r2SCAN": {"cell_angstrom": [10.5, 10.5, 30.0], "elements": "Si O O Si Si O O O O Si O O O Si O Si O Si O O O O Si O Si Si Si Si O O Si O O O Si Si Si Si O O O O Si O O O Si O O O O O O O O Si O O O O O O O O O Si O Si O Si O Si O O O Hf O O Hf O Hf Hf Hf O O Hf Hf O Hf O O O Hf O Hf O O O O O Hf Hf O O Hf O Hf O O O O O O Hf Hf O O Hf O O O O O Hf O Hf O O O Hf O Hf O O O Hf Hf O O Hf O O O O Pa O O O O O O O O Pa O B Pa Pa O Pa O O Pa O O O O B O O", "tags": "01111010111010101101110001110011001101001000010100111111110111100010000121221121212121122221121111212221221111211112212212112222221221121211212111111111111111111111111111", "positions_angstrom": [[6.169, 8.598, 8.644], [0.021, 1.216, 12.128], [9.915, 3.137, 9.993], [9.031, 0.725, 11.719], [6.986, 6.425, 11.949], [3.147, 6.063, 6.885], [1.85, 7.446, 11.56], [7.966, 6.501, 6.141], [5.247, 8.247, 9.912], [7.696, 8.991, 13.064], [7.304, 4.93, 12.364], [3.481, 0.656, 8.304], [3.928, 9.136, 12.131], [1.668, 5.991, 7.575], [5.442, 6.859, 12.023], [1.436, 3.488, 6.276], [2.458, 6.857, 14.092], [1.404, 1.907, 12.525], [7.749, 8.847, 8.835], [5.772, 0.453, 17.182], [4.981, 1.149, 10.33], [8.928, 9.716, 12.322], [9.06, 3.06, 6.621], [9.16, 4.525, 7.266], [2.323, 1.757, 8.492], [0.047, 4.023, 11.216], [1.469, 7.722, 13.124], [0.916, 6.955, 10.346], [2.502, 4.258, 5.262], [5.231, 5.897, 5.485], [8.719, 7.748, 9.595], [9.716, 4.15, 12.598], [0.892, 1.212, 9.014], [1.892, 6.64, 9.054], [5.178, 8.396, 11.509], [7.542, 5.555, 16.527], [6.396, 6.218, 6.628], [4.89, 4.774, 15.853], [6.425, 4.864, 7.566], [9.197, 1.808, 7.655], [7.422, 9.536, 14.543], [5.918, 7.503, 7.484], [6.14, 3.351, 6.989], [2.119, 2.193, 6.94], [5.834, 2.175, 8.058], [2.989, 2.755, 9.622], [3.899, 4.96, 5.912], [1.685, 9.28, 13.577], [10.445, 3.09, 5.681], [4.702, 3.563, 6.24], [7.23, 7.176, 16.511], [2.795, 1.272, 11.846], [0.245, 5.518, 10.67], [7.834, 7.316, 13.116], [6.464, 9.239, 12.054], [3.843, 2.178, 10.905], [1.426, 3.371, 11.827], [9.01, 0.705, 10.08], [7.493, 2.953, 6.106], [7.978, 5.146, 15.056], [7.746, 6.91, 10.6], [10.194, 8.076, 10.229], [5.048, 1.212, 13.903], [9.209, 6.753, 8.472], [0.376, 6.528, 6.654], [5.028, 0.92, 8.723], [7.834, 1.656, 12.299], [9.854, 1.72, 9.137], [5.696, 10.062, 8.223], [9.309, 6.097, 7.024], [1.32, 4.409, 7.635], [3.172, 7.353, 15.468], [7.303, 9.555, 23.145], [6.953, 10.558, 19.814], [2.05, 1.82, 24.911], [5.554, 3.191, 23.436], [0.062, 5.503, 15.378], [7.266, 2.436, 15.005], [3.805, 5.775, 24.538], [1.413, 4.743, 16.982], [2.053, 3.19, 23.438], [0.917, 1.278, 16.051], [9.052, 8.441, 23.438], [5.596, 8.321, 21.198], [5.556, 4.63, 24.962], [7.408, 1.788, 20.74], [0.209, 6.904, 20.778], [7.302, 7.029, 22.954], [0.305, 5.776, 24.538], [0.3, 7.028, 22.954], [9.053, 7.071, 24.912], [8.876, 5.647, 20.672], [0.442, 6.645, 17.253], [5.555, 9.88, 24.961], [9.277, 5.689, 13.703], [2.871, 0.491, 16.034], [0.33, 8.213, 19.112], [0.845, -0.081, 18.003], [2.05, 7.07, 24.914], [5.304, 4.404, 14.34], [2.052, 8.44, 23.44], [7.305, 5.776, 24.538], [3.798, 7.028, 22.955], [7.496, 3.049, 19.277], [0.303, 0.527, 24.536], [0.303, 9.554, 23.148], [0.347, 1.794, 20.896], [0.415, 5.641, 19.072], [1.905, 0.459, 20.676], [9.518, 7.878, 16.637], [0.299, 1.778, 22.952], [1.905, 5.676, 21.144], [3.745, 8.241, 19.071], [9.069, 4.213, 19.332], [7.254, 6.907, 20.908], [9.053, 9.879, 24.962], [3.797, 1.778, 22.952], [2.004, 4.043, 18.808], [0.305, 4.305, 23.149], [2.054, 9.879, 24.962], [8.718, 5.249, 17.619], [5.55, 1.821, 24.907], [1.952, 8.257, 21.147], [2.085, 9.395, 19.414], [2.056, 4.628, 24.963], [3.804, 0.527, 24.536], [9.05, 1.821, 24.908], [3.804, 4.304, 23.148], [5.551, 7.071, 24.91], [9.054, 3.192, 23.436], [9.087, 2.932, 21.339], [7.304, 0.528, 24.535], [3.802, 9.554, 23.148], [8.917, 1.134, 17.67], [2.108, 2.94, 21.286], [5.553, 8.442, 23.437], [3.689, 1.735, 20.809], [7.299, 1.78, 22.951], [5.553, 2.408, 21.295], [9.484, 10.029, 18.625], [9.054, 4.63, 24.962], [4.007, 0.277, 19.272], [7.304, 4.307, 23.146], [9.042, 8.097, 21.328], [6.315, 2.987, 13.173], [4.011, 3.524, 16.363], [3.765, 2.915, 19.226], [4.025, 8.696, 15.181], [4.142, 6.177, 15.976], [0.16, 3.102, 15.726], [1.723, 1.614, 14.085], [6.157, 4.821, 16.883], [7.861, 9.289, 17.409], [4.03, 1.696, 17.353], [9.79, 0.381, 15.346], [8.193, 8.073, 16.797], [3.498, 10.34, 13.856], [3.764, 6.466, 20.685], [2.03, 7.588, 16.634], [5.707, 9.225, 18.915], [4.662, 3.225, 11.791], [6.969, 7.62, 19.087], [7.81, 0.668, 15.906], [0.223, 3.052, 19.329], [1.998, 2.302, 17.586], [9.437, 0.484, 20.356], [-0.04, 7.214, 13.317], [0.55, 4.349, 15.96], [3.344, 5.516, 18.931], [5.678, 5.64, 20.927]]}, "run_times": ["melt and quench of 2 cells with the learned potential PET-MAD, 64 runs (170 atoms): 2,174 to 5,826 s each on 4 vCPUs (AMD EPYC, Intel Xeon).", "r²SCAN relaxation, 128 runs (170 atoms): 224 to 2,794 s each on 16 vCPUs (AMD EPYC, Intel Xeon).", "HSE06 single point, 4 runs (170 atoms): 547 to 1,471 s each on 16 vCPUs (AMD EPYC, Intel Xeon)."]}